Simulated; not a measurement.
{"material": "amorphous SiO₂/largely crystalline HfO₂ with an oxide layer of 75% Sc and 25% Ge", "family": "dipole layers between amorphous silica and largely crystalline hafnia", "design": {"dopant": "Ge", "codopant": "Sc", "share": 75}, "added_cations_1e14_per_cm2": {"Ge": 1.81, "Sc": 5.44}, "method": "Learned potentials made this structure. NEP89 quenched the two films, and PET-MAD relaxed them, and then, with every mass set to 25 u, melted the middle of the stack at 5000 K, held it at 3200 K for 4.5 ps, cooled it to 1400 K in 9 ps and then to 100 K, and relaxed it. r²SCAN at 500 eV (PAW, Γ point, dipole correction) then relaxed it for up to 12 steps, towards 0.12 eV/Å. Atoms tagged 0 stayed where the potentials put them, and those tagged 2 moved as one body. The undoped stacks' and crystalline oxides' values were calculated beforehand in the DFT code, with the same PAW files. A threshold shift is the vacuum step of a blank, which is the same stack with a layer of HfO₂, less this stack's.", "check_against_measurements": "This method missed its check: for six elements, differences between mean shifts were 0.32 V off, where 0.25 was allowed and predicting no change gives 0.44. That supports a large change's direction, and not its size. The other quantities are unchecked. No measured shift was compared for Ge. Measured with Sc alone, in other stacks: −0.05 V for a whole film of its oxide, with fixed charge taken out (Adachi et al., ECS Transactions 11(4), 157, 2007).", "limits": "There is no silicon channel, gate metal or fixed charge, and the layer was put at the interface by hand. The potentials have no explicit long-range electrostatics. PET-MAD's energies favour large dipoles more than r²SCAN's do, so it probably exaggerates differences between layers. The slab's free faces can set its gap. The melt's height is fixed by an assumed volume for each oxide, which the added thickness mostly repeats.", "note": "This is one small glass. Its step scatters from glass to glass by 0.6 to 1.2 V, depending on the layer, so only the mean of many is a prediction. A state's shares are as the DFT code divides it among the atoms, and another division would give other shares.", "zero_of_the_shifts": "The blank only adds HfO₂ to HfO₂, which should shift nothing, yet its vacuum step lies 0.26 ± 0.05 V from that of the stack with no layer, for an unknown cause. So the zero of these shifts is unsure by about that much, and those from the blank were mostly more negative than the measured ones. This layer's mean shift is negative from the blank and positive from the stack with no layer, so the calculation doesn't show which way it moves a threshold.", "threshold_shift_of_all_cells_V": {"mean": -0.05, "standard_error": 0.074, "cells": 128, "mean_from_the_stack_with_no_layer": 0.215}, "r2SCAN": {"vacuum_step_hafnia_less_silica_eV": -1.019, "slab_gap_eV": 3.406, "highest_filled_state_shares": {"Si": 0.0, "O": 0.95, "Hf": 0.05, "Sc": 0.0, "Ge": 0.0}, "lowest_empty_state_shares": {"Si": 0.0, "O": 0.4, "Hf": 0.46, "Sc": 0.14, "Ge": 0.0}, "threshold_shift_V": -0.822, "largest_force_left_eV_per_angstrom": 0.049, "dopants": {"Ge": {"effective_coordination_number": 3.94, "oxygen_bond_angstrom": 1.739, "share_of_its_oxygens_on_Si": 0.38, "share_of_its_oxygens_on_Hf": 0.5}, "Sc": {"effective_coordination_number": 4.93, "oxygen_bond_angstrom": 2.048, "share_of_its_oxygens_on_Si": 0.59, "share_of_its_oxygens_on_Hf": 0.55}}, "Si_O_Si_bridges": 40, "oxygens_on_one_Si": 17, "O_O_bonds": 0}, "structure_from_the_learned_potentials": {"cell_angstrom": [10.5, 10.5, 29.0], "elements": "Si O O O O Si Si O O O Si O Si O O Si Si O Si Si O O O O O O O Si O O Si O O O O O O O Si O Si Si O O Si O Si O O O O Si O O O O Si O O O Si O O Si O O Si O O Si Si Si O O O O Hf O O Hf Hf O O O O O Hf O O O O O Hf O O O Hf O O O O O O Hf O O Hf Hf Hf O O O O O Hf O O Hf Hf Hf O O Hf O O Hf O O O O Hf Hf O O Hf O Hf O Hf Hf O Hf Hf O O O O O O O Sc Sc Ge Sc O O O O Ge Sc O O Sc Sc O", "tags": "111110100100100011010101010011010011110010011010100100100001111001011011112111211211121112121122212211112122121221111112222221212122112222122222111111111111111111111", "positions_angstrom": [[5.891, 9.429, 15.373], [5.012, 9.326, 14.03], [8.09, 1.566, 13.14], [8.678, 7.355, 13.034], [4.754, 2.724, 14.879], [1.683, 9.349, 5.994], [9.165, 6.877, 9.644], [3.358, 4.165, 8.59], [4.925, 0.256, 5.752], [8.314, 7.991, 10.437], [9.61, 0.079, 6.179], [5.833, 0.377, 8.219], [3.326, 2.162, 14.387], [0.012, 7.313, 8.871], [5.95, 8.423, 5.423], [5.747, 9.278, 8.489], [9.105, 2.534, 9.817], [1.667, 6.83, 12.202], [7.364, 8.308, 6.267], [4.242, 1.633, 11.473], [2.105, 6.207, 7.838], [2.837, 5.84, 15.542], [8.967, 1.576, 6.001], [7.365, 9.675, 12.29], [4.511, 8.769, 7.543], [5.551, 8.948, 10.039], [7.072, 8.589, 7.85], [4.584, 9.181, 5.949], [10.161, 1.535, 10.544], [3.541, 1.938, 10.019], [1.116, 0.447, 8.3], [5.664, 2.372, 11.569], [8.209, 4.13, 6.691], [3.106, 8.949, 5.271], [0.159, 4.205, 12.269], [7.792, 7.677, 18.487], [4.565, 0.035, 11.781], [2.423, 8.732, 15.351], [8.014, 2.541, 6.923], [8.266, 6.064, 8.591], [7.762, 8.114, 11.95], [0.682, 6.831, 7.466], [0.907, 7.991, 6.388], [1.664, 0.1, 12.307], [5.136, 8.989, 11.613], [1.533, 2.036, 8.285], [8.605, 0.039, 12.945], [8.243, 2.182, 8.495], [1.614, 4.925, 10.208], [2.145, 10.183, 7.306], [6.48, 2.259, 6.515], [0.535, 0.258, 11.177], [10.131, 0.107, 7.736], [10.202, 5.732, 6.81], [3.154, 0.646, 15.06], [7.892, 6.78, 6.098], [8.597, 5.654, 7.042], [3.987, 2.076, 7.325], [8.492, 9.428, 5.859], [9.713, 5.938, 10.847], [0.154, 4.562, 10.715], [3.514, 6.51, 10.096], [10.039, 3.794, 9.438], [5.31, 1.259, 6.956], [0.48, 10.253, 5.3], [9.756, 10.048, 11.918], [3.064, 2.584, 8.523], [1.196, 10.247, 9.769], [3.71, 8.264, 11.985], [2.675, 5.5, 9.158], [3.182, 6.701, 11.708], [0.99, 2.812, 16.113], [7.018, 4.304, 13.185], [9.003, 3.426, 18.441], [1.9, 9.369, 21.915], [6.227, 2.706, 18.578], [0.188, 9.486, 18.354], [5.598, 5.948, 15.324], [8.898, 9.369, 21.913], [3.231, 9.837, 16.882], [5.309, 1.224, 19.612], [3.65, 9.043, 23.728], [8.373, 6.224, 16.049], [1.398, 5.821, 17.877], [1.736, 2.773, 17.599], [1.896, 1.396, 21.713], [1.891, 6.751, 19.533], [0.106, 5.435, 20.044], [3.89, 2.79, 19.685], [5.399, 4.117, 21.913], [0.013, 1.595, 15.761], [8.9, 4.121, 21.917], [8.44, 4.279, 16.682], [2.259, 8.245, 18.03], [3.649, 1.35, 23.668], [0.148, 6.602, 23.678], [3.651, 10.482, 22.197], [7.215, 0.556, 20.032], [7.15, 6.601, 23.673], [1.9, 4.121, 21.912], [4.777, 6.329, 17.828], [1.779, 0.227, 18.009], [3.602, 0.176, 20.086], [5.662, 2.191, 16.566], [0.152, 3.791, 23.727], [7.147, 5.351, 20.112], [5.399, 7.896, 23.303], [0.148, 10.484, 22.198], [6.641, 7.013, 17.009], [7.148, 3.791, 23.729], [5.041, 8.827, 16.673], [0.148, 9.044, 23.726], [8.897, 1.397, 21.717], [0.428, 2.588, 19.866], [5.271, 4.587, 19.085], [8.078, 3.142, 10.878], [6.886, 5.056, 17.67], [9.062, 1.559, 19.578], [8.797, 6.543, 19.72], [8.898, 7.897, 23.304], [8.9, 6.648, 21.719], [3.651, 6.601, 23.675], [5.399, 2.645, 23.303], [5.397, 1.396, 21.717], [0.149, 1.351, 23.67], [2.194, 1.655, 19.504], [7.147, 9.042, 23.728], [3.523, 5.51, 19.993], [5.397, 6.644, 21.72], [4.55, 0.838, 17.621], [8.899, 2.646, 23.303], [1.898, 7.898, 23.307], [0.223, 6.731, 14.739], [7.607, 2.652, 15.981], [0.15, 5.236, 22.204], [5.4, 9.367, 21.911], [3.65, 5.234, 22.202], [7.15, 1.35, 23.674], [1.473, 7.118, 16.23], [7.15, 5.233, 22.202], [1.898, 6.648, 21.722], [1.899, 2.646, 23.299], [7.15, 10.484, 22.2], [3.649, 3.792, 23.727], [10.498, 0.125, 20.072], [2.091, 3.046, 14.943], [6.174, 7.637, 12.092], [4.48, 3.894, 17.197], [8.998, 10.0, 14.422], [6.512, 0.393, 15.76], [9.102, 7.915, 15.104], [8.725, 0.864, 15.934], [7.167, 2.843, 12.303], [0.444, 4.064, 18.516], [3.349, 2.102, 12.76], [9.158, 0.376, 17.888], [4.107, 5.675, 12.53], [7.12, 8.354, 15.44], [4.261, 5.414, 16.35], [5.818, 5.84, 13.34], [0.018, 7.873, 19.545], [10.306, 8.462, 16.657], [0.013, 6.106, 12.888], [2.962, 9.691, 13.556], [10.488, 4.123, 16.342]]}, "structure_after_r2SCAN": {"cell_angstrom": [10.5, 10.5, 29.0], "elements": "Si O O O O Si Si O O O Si O Si O O Si Si O Si Si O O O O O O O Si O O Si O O O O O O O Si O Si Si O O Si O Si O O O O Si O O O O Si O O O Si O O Si O O Si O O Si Si Si O O O O Hf O O Hf Hf O O O O O Hf O O O O O Hf O O O Hf O O O O O O Hf O O Hf Hf Hf O O O O O Hf O O Hf Hf Hf O O Hf O O Hf O O O O Hf Hf O O Hf O Hf O Hf Hf O Hf Hf O O O O O O O Sc Sc Ge Sc O O O O Ge Sc O O Sc Sc O", "tags": "111110100100100011010101010011010011110010011010100100100001111001011011112111211211121112121122212211112122121221111112222221212122112222122222111111111111111111111", "positions_angstrom": [[5.714, 9.661, 15.082], [4.986, 9.419, 13.646], [7.934, 1.647, 12.986], [8.617, 7.488, 12.916], [4.506, 3.101, 14.642], [1.683, 9.349, 5.994], [9.149, 6.906, 9.618], [3.358, 4.165, 8.59], [4.925, 0.256, 5.752], [8.244, 8.023, 10.334], [9.61, 0.079, 6.179], [5.833, 0.377, 8.219], [3.114, 2.42, 14.183], [0.012, 7.313, 8.871], [5.95, 8.423, 5.423], [5.747, 9.278, 8.489], [9.062, 2.657, 9.788], [1.545, 7.019, 12.077], [7.364, 8.308, 6.267], [4.165, 1.763, 11.416], [2.105, 6.207, 7.838], [2.586, 6.12, 15.29], [8.967, 1.576, 6.001], [7.169, 9.717, 12.117], [4.511, 8.769, 7.543], [5.531, 9.063, 10.081], [7.072, 8.589, 7.85], [4.584, 9.181, 5.949], [10.092, 1.678, 10.559], [3.514, 1.953, 9.958], [1.116, 0.447, 8.3], [5.557, 2.552, 11.529], [8.209, 4.13, 6.691], [3.106, 8.949, 5.271], [0.117, 4.281, 12.266], [7.45, 8.084, 18.252], [4.415, 0.191, 11.718], [2.254, 9.03, 15.147], [8.014, 2.541, 6.923], [8.266, 6.064, 8.591], [7.647, 8.135, 11.821], [0.682, 6.831, 7.466], [0.907, 7.991, 6.388], [1.41, 0.258, 12.331], [5.127, 9.153, 11.734], [1.533, 2.036, 8.285], [8.414, 0.116, 12.753], [8.243, 2.182, 8.495], [1.62, 4.944, 10.226], [2.145, 10.183, 7.306], [6.48, 2.259, 6.515], [0.373, 0.352, 11.125], [10.131, 0.107, 7.736], [10.202, 5.732, 6.81], [3.097, 0.894, 14.849], [7.892, 6.78, 6.098], [8.597, 5.654, 7.042], [3.987, 2.076, 7.325], [8.492, 9.428, 5.859], [9.679, 5.984, 10.835], [0.145, 4.62, 10.712], [3.471, 6.587, 10.041], [10.028, 3.887, 9.408], [5.31, 1.259, 6.956], [0.48, 10.253, 5.3], [9.539, 10.105, 11.715], [3.064, 2.584, 8.523], [1.126, 10.302, 9.79], [3.635, 8.398, 11.895], [2.675, 5.5, 9.158], [3.075, 6.86, 11.624], [0.683, 3.083, 15.858], [6.994, 4.436, 13.125], [8.664, 3.8, 18.206], [1.527, 9.821, 21.656], [5.919, 3.031, 18.334], [-0.185, 9.909, 18.092], [5.382, 6.193, 15.104], [8.525, 9.821, 21.654], [3.003, 10.126, 16.71], [4.968, 1.586, 19.374], [3.277, 9.495, 23.468], [8.15, 6.532, 15.945], [1.088, 6.17, 17.652], [1.401, 3.086, 17.353], [1.522, 1.848, 21.454], [1.575, 7.145, 19.297], [-0.265, 5.831, 19.777], [3.546, 3.157, 19.398], [5.026, 4.569, 21.654], [-0.271, 1.85, 15.498], [8.527, 4.573, 21.658], [8.111, 4.576, 16.442], [2.117, 8.55, 17.845], [3.276, 1.802, 23.408], [-0.225, 7.054, 23.419], [3.278, 10.934, 21.938], [6.87, 0.927, 19.796], [6.776, 7.053, 23.414], [1.527, 4.573, 21.653], [4.461, 6.63, 17.563], [1.472, 0.54, 17.747], [3.234, 0.57, 19.831], [5.379, 2.477, 16.327], [-0.221, 4.243, 23.468], [6.779, 5.762, 19.847], [5.026, 8.348, 23.044], [-0.225, 10.936, 21.939], [6.346, 7.327, 16.796], [6.775, 4.243, 23.47], [4.797, 9.092, 16.331], [-0.225, 9.496, 23.467], [8.524, 1.849, 21.458], [0.078, 2.985, 19.6], [4.934, 4.93, 18.847], [7.995, 3.307, 10.785], [6.552, 5.354, 17.415], [8.69, 1.959, 19.317], [8.462, 6.945, 19.467], [8.525, 8.349, 23.045], [8.527, 7.1, 21.46], [3.277, 7.053, 23.416], [5.025, 3.097, 23.044], [5.024, 1.848, 21.458], [-0.224, 1.803, 23.411], [1.832, 2.024, 19.239], [6.774, 9.494, 23.469], [3.183, 5.904, 19.747], [5.024, 7.096, 21.461], [4.34, 1.084, 17.402], [8.526, 3.098, 23.044], [1.525, 8.35, 23.048], [0.038, 6.958, 14.634], [7.302, 2.919, 15.755], [-0.224, 5.688, 21.945], [5.027, 9.819, 21.652], [3.277, 5.686, 21.943], [6.777, 1.802, 23.415], [1.297, 7.441, 16.05], [6.777, 5.685, 21.942], [1.525, 7.1, 21.463], [1.526, 3.098, 23.04], [6.777, 10.936, 21.941], [3.276, 4.244, 23.468], [10.143, 0.551, 19.809], [1.832, 3.241, 14.721], [6.1, 7.616, 12.032], [4.179, 4.169, 16.955], [8.808, 10.154, 14.238], [6.224, 0.667, 15.413], [8.924, 8.134, 14.944], [8.426, 1.156, 15.617], [7.084, 3.0, 12.204], [0.113, 4.436, 18.25], [3.151, 2.298, 12.568], [8.789, 0.755, 17.619], [3.908, 5.768, 12.464], [6.938, 8.61, 15.236], [4.007, 5.674, 16.087], [5.655, 5.886, 13.176], [-0.31, 8.28, 19.263], [10.139, 8.808, 16.425], [-0.055, 6.218, 12.836], [2.813, 9.878, 13.363], [10.166, 4.378, 16.057]]}, "run_times": ["melt and quench of 2 cells with the learned potential PET-MAD, 64 runs (165 atoms): 1,991 to 5,880 s each on 4 vCPUs (AMD EPYC, Intel Xeon).", "r²SCAN relaxation, 128 runs (165 atoms): 129 to 1,307 s each on 16 vCPUs (AMD EPYC, Intel Xeon).", "HSE06 single point, 4 runs (165 atoms): 437 to 1,139 s each on 16 vCPUs (AMD EPYC, Intel Xeon)."]}